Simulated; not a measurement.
{"formula": "Ti2Fe3Ge", "space_group": "P6_3/mmc", "property": "plasma frequency and Fermi velocity", "method": {"name": "r²SCAN", "program": "The DFT code and BoltzTraP2 26.3.1", "known_error": "In our tests on 28 metals, its plasma frequencies missed the measured ones by 13% in the median and were mostly too high, most of all in the magnets Fe and FeSn, at 1.7 and 2.6 times the measured."}, "notes": ["BoltzTraP2 interpolated the bands from 675 irreducible k-points. The sums over the Fermi surface are at 300 K, without spin–orbit coupling. The plasma frequency is Drude's, unscreened. All electrons are taken to have one mean free path λ, which isn't calculated. Correlations that make electrons heavier are left out.", "These are the figures of the magnetic order that is given, and can change much with that order.", "The remaining notes are on the crystal's structure and ground state.", "r²SCAN can give a metal moments that are too large, or that the real one lacks, and can choose the wrong order."], "values": {"plasma_frequency_eV": 2.66, "rms_fermi_velocity_1e5_m_per_s": 3.13, "resistivity_times_mean_free_path_1e-16_ohm_m2": 23.4, "lowest_plasma_frequency_eV": 2.26, "highest_plasma_frequency_eV": 3.3, "resistivity_times_mean_free_path_along_best_axis_1e-16_ohm_m2": 16.1, "resistivity_times_mean_free_path_along_worst_axis_1e-16_ohm_m2": 30.3, "spin_polarisation_of_current_percent": 34}, "structure": {"cell": {"a": 4.824, "c": 7.982}, "sites": [["Ti", "4f", "1/3", "2/3", 0.0643], ["Fe", "6h", 0.8281, 0.6562, 0.25], ["Ge", "2a", 0, 0, 0]], "relaxed_in": "r²SCAN", "starting_structure": "a calculated one from the Alexandria database"}, "ground_state": {"method": "r²SCAN", "program": "dft", "energy_above_hull_meV_per_atom": 0, "magnetic_order": "ferrimagnetic"}, "notes_on_the_results": {"notes": ["The plasma frequency is 2.26 eV in the ab plane and 3.30 along c, with a root mean square of 2.66.", "The resistivity times λ is 30.3 × 10⁻¹⁶ Ω m² in the ab plane and 16.1 along c, with a harmonic mean of 23.4.", "The mean plasma frequency is 2.18 eV for the majority spin and 1.52 eV for the minority spin, which add in squares. In these sums the two spins have 0.25 and 0.12 states per eV and atom, with root-mean-square velocities of 3.10 and 3.20 × 10⁵ m/s. With one relaxation time, the current's spin polarisation is 34%, in favour of the majority spin."]}, "run_times": {"this_property": ["r²SCAN single point with band energies, 8 runs (12 atoms, 700 k-points, spin-polarised): from 18 s (bands at 56 k-points) to 48 s (bands at 320 k-points) on 16 vCPUs (AMD EPYC), summing to 4.1 min.", "BoltzTraP2, band interpolation and Boltzmann transport, 4 runs (12 atoms, 16 bands): from 5 s (56 irreducible k-points) to 8 s (675 irreducible k-points) on 4 vCPUs (Intel Xeon), summing to 24 s.", "Together these used 67 vCPU-minutes."]}}